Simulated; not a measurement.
{"formula": "CsKHgO2", "space_group": "I4mm", "property": "spin–orbit splittings at the band edges", "method": {"name": "r²SCAN with spin–orbit coupling", "program": "dft", "known_error": "In our tests on 11 semiconductors with no atom heavier than tellurium, r²SCAN's split-off energies were typically 5% under the measured ones (in Carrier and Wei, arXiv:cond-mat/0403409), while its gaps are usually too narrow, and its spin splittings have had only one test against measurement (Sakano et al., arXiv:1205.3005)."}, "notes": ["The bands, and so the gap, were made self-consistent with spin–orbit coupling, with no atom moved.", "Coordinates of k are in the reciprocal axes of the conventional cell.", "The remaining notes are on the crystal's structure and ground state.", "The gap in r²SCAN is typically 20 to 30% too narrow, by our tests."], "structure": {"cell": {"a": 4.205, "c": 14.334}, "sites": [["Cs", "2a", 0, 0, 0], ["K", "2a", 0, 0, 0.3355], ["Hg", "2a", 0, 0, 0.6671], ["O", "2a", 0, 0, 0.5299], ["O", "2a", 0, 0, 0.8044]], "relaxed_in": "r²SCAN", "starting_structure": "a calculated one from the Open Quantum Materials Database"}, "values": {"r²SCAN_gap_without_the_coupling_eV": 2.48, "r²SCAN_gap_with_the_coupling_eV": 2.44, "valence_top_at": "zone-boundary point k = (0.5, 0.5, 0)", "conduction_bottom_at": "near k = (0.45, 0, 0)", "valence_spin_splitting_meV": 0, "valence_spin_splitting_coefficient_α_eV_Å": "under 0.05", "conduction_spin_splitting_meV": 39}, "ground_state": {"method": "r²SCAN", "program": "dft", "energy_above_hull_meV_per_atom": 41, "magnetic_order": "none"}, "notes_on_the_results": {"notes": ["Without the coupling, neither edge is a threefold level that lies clear of the other bands, so no split-off energy is given.", "Spins at the valence edge: the band's two branches lie within 1 meV of each other. Near the zone-boundary point k = (0.5, 0.5, 0) they have no splitting that is linear in k, or one with a coefficient under 0.05 eV Å. The fit gives about 0.021, which is too small to be resolved here.", "Spins at the conduction edge: the band's two branches lie 39 meV apart. The edge is a valley away from the k-points at which time reversal makes them meet, so it has no linear coefficient. Of such points the band comes nearest to the edge at the zone-boundary point k = (0.5, 0, 0.5), 87 meV higher, near which its branches part by 2αk, with α of 0.15 eV Å along [1 0 2] and next to nothing across it."]}, "run_times": {"this_property": ["r²SCAN+SOC single point with band energies (5 atoms, 64 k-points, with a search for the band edges over many further k-points): 14 s on 16 vCPUs (Intel Xeon)."]}}